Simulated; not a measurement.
{"fragment": "CH2CHCH2", "formula": "C3H5", "covered_by": "Si*, 3 in the cell, or 2.6 a nm²", "face": "NiSi₂(111)", "about": "Part of a network of reactions for the thermal atomic layer deposition of NiSi2 on itself. The slab was cut from the crystal at rev-vdW-DF2's lattice (a = 5.437 Å), and is 10.9 Å thick, with its lowest 50% of atoms held and Si outermost. In rev-vdW-DF2 it had the lowest surface energy of 18 endings of 9 low-index faces that aren't polar, each in its smallest cell, at chemical potentials midway between those of the film's equilibria with its two neighbouring solids. In rev-vdW-DF2's tests of this slab with Cl, CO and an adatom, a finer k-mesh than the energies' moved an energy of adsorption by up to 0.02 eV (2.5%), a wider cell (where the site was the same) by 0.009 eV (1.1%), and more held layers by 0.01 eV (1.2%), where the percentages are of those energies' mean size.", "method": "Plane-wave PAW DFT in our DFT code. rev-vdW-DF2 made the structures and vibrations, from starts that learned potentials proposed, and r²SCAN+rVV10, optB88-vdW and RPBE are single points on those structures. optB88-vdW is close kin to rev-vdW-DF2, so their agreement shows little. RPBE has no dispersion, so it binds large fragments too weakly, to the slab and to each other. A star marks what is adsorbed. Energies are electronic, with no zero-point energy unless they say so. PET-MAD ran with D3 dispersion. The slab is Ni36Si72, with its lowest 54 atoms held, in a cell of 1.15 nm² by 27.5 Å, with a dipole correction. Its k-mesh is 2×2 shifted for structures and 3×3 shifted for energies, which are extrapolated from a Gaussian smearing of 0.2 eV. Each energy had a search for lower electronic states. rev-vdW-DF2's also tested for a magnet, and the other methods have spin only where it found one. In a bond or a structure the slab's atoms are marked (s) and the layer's (l), and z is from the slab's highest atom under the layer alone. Atoms count as bonded within 1.22 times the sum of their covalent radii plus 0.1 Å, and hollows of different stacking aren't told apart. Wavenumbers are with the slab held still, so by the reduced mass the stretch of a bond to one of its atoms is too low, by up to about half where that atom is much the lighter. The layer is held still too, so the stretch of a heavy atom's bond to one of its light atoms can be several times too low. The layer serves as the surface. Its atoms stay near their places in the lowest arrangement found in which all touch the slab, and none of the slab's moves by over about 1.8 Å. Each energy is taken against that layer alone. Whatever the equation names is added to the whole layer. Whether such a layer would form, or last at a process's temperature, isn't tested here.", "the_layer_alone_in_rev-vdW-DF2": {"copies_by_their_bonds": {"Si to 1 Ni and 3 Si": 3}}, "known_errors": ["Against 9 binding energies of H, O and small molecules on Ru, Rh and Ir, derived from measurements, the mean absolute error was 0.33 eV (29% of the mean size) in rev-vdW-DF2, 0.49 (43%) in r²SCAN+rVV10, 0.33 (29%) in optB88-vdW and 0.29 (25%) in RPBE. In rev-vdW-DF2, all of them were too strong. RPBE's error is mostly that of NH₃ and two alkanes, which it binds too weakly or not at all. In rev-vdW-DF2, 7 differences between them of over 0.2 eV (0.61 on average) were 25% off, and 100% had the right sign. So rev-vdW-DF2 missed our pass mark (0.2 eV and 25%, with differences under 50% off and 85% right in sign). Trends between faces are barely tested. No measured case had a halogen, a precursor or a large ligand, or was on Mo or a compound.", "That check is of clean faces. Among spectators only two values were checked, water's binding among O on Ru and CO's barrier to burning among O on Rh (with 0.44 of a layer, against the measured 0.5), and the mean absolute error was 0.18 eV (20% of the mean size) in rev-vdW-DF2, 0.33 (37%) in r²SCAN+rVV10, 0.18 (21%) in optB88-vdW and 0.27 (30%) in RPBE. These are too few for a pass.", "A lower arrangement may exist. A fragment that is no step's reactant has seldom had such a start.", "Of 161 random states and tops on covered faces, a search twice as long from another seed found one lower by over 0.1 eV for 29 (18%), by 1.12 eV at most, and only a higher one for 25. It found one for 1 of the 2 that had none.", "In 14 random cases with no spin in the narrower cells, VASP's r²SCAN+rVV10 gave the saddles' heights over their two ends within 0.008 eV of this program's on average (1.0% of their mean size), and 0.04 eV at worst."], "search": "The learned potential PET-MAD relaxed 112 starts, and then 64 changes to the lowest. Another learned potential relaxed the lowest again, with more starts. DFT relaxed 5 of the proposed structures.", "reaction": "3 CH4(g) → CH2CHCH2* + 3.5 H2(g)", "its_energy_eV": {"covered": {"rev-vdW-DF2": 2.3, "r²SCAN+rVV10": 2.41, "optB88-vdW": 2.31, "RPBE": 3.37, "range": "1.07 eV, 41% of their mean size (0.11 eV without RPBE)", "signs": "agree"}, "clean": {"rev-vdW-DF2": 2.2, "r²SCAN+rVV10": 2.42, "optB88-vdW": 2.13, "RPBE": 3.16}}, "rise_from_the_clean_face_eV": {"rev-vdW-DF2": 0.11, "r²SCAN+rVV10": -0.01, "optB88-vdW": 0.18, "RPBE": 0.21, "range": "0.22 eV, 173% of their mean size (0.19 eV without RPBE)", "signs": "too near zero to tell"}, "in_rev-vdW-DF2": {"bonded": "C to 1 Si (×3)", "bonded_on_the_clean_face": "C to 1 Si (×3)", "bonds_to_the_slab_Å": {"C1–Si(l)": [1.93], "C4–Si(s)": [1.97], "C6–Si(s)": [1.98]}, "own_bonds_Å": {"C1–H2": 1.1, "C1–H3": 1.1, "C1–C4": 1.54, "C4–H5": 1.11, "C4–C6": 1.57, "C6–H7": 1.1, "C6–H8": 1.1}, "bader_charge_e": -1.66, "bader_charges_e": {"C1": -0.63, "H2": 0.02, "H3": 0.02, "C4": -0.54, "H5": 0.01, "C6": -0.58, "H7": 0.02, "H8": 0.02}, "work_function_eV": {"the_layer_alone": 5.08, "with_it": 4.56}, "structure_Å": "C1 0.00 0.00 2.13; H2 -0.25 -1.04 2.41; H3 0.03 0.59 3.07; C4 1.35 0.03 1.38; H5 2.04 -0.67 1.87; C6 2.04 1.45 1.38; H7 1.36 2.19 1.82; H8 2.93 1.40 2.04; Si(l) -1.46 0.61 1.03; Si(s) 1.00 -0.77 -0.39; Si(s) 2.67 2.26 -0.31"}, "run_times": ["a search for a fragment's layers with the learned potential PET-MAD (129 atoms): 3,088 s on 16 vCPUs (AMD EPYC).", "anneals by molecular dynamics, and relaxations with a learned potential, and not DFT (111 atoms): 135 s on one shared H100.", "relaxations with a learned potential, and not DFT, 2 runs (111 to 119 atoms): 1 to 24 s each on one shared H100.", "rev-vdW-DF2 relaxation of a slab in our DFT code, 9 runs (111 to 119 atoms): 56 to 213 s each on 16 vCPUs (AMD EPYC, Intel Xeon).", "rev-vdW-DF2 single point on a slab in our DFT code, with a search for lower electronic states, 4 runs (111 to 119 atoms): 23 to 631 s each on 16 vCPUs (AMD EPYC, Intel Xeon).", "a search for a fragment's poses with the learned potential PET-MAD (119 atoms): 928 s on 16 vCPUs (Intel Xeon).", "r²SCAN+rVV10 single point on a slab in our DFT code, with a search for lower electronic states, 2 runs (111 to 119 atoms): 289 to 609 s each on 16 vCPUs (AMD EPYC, Intel Xeon).", "optB88-vdW single point on a slab in our DFT code, with a search for lower electronic states, 2 runs (111 to 119 atoms): 49 to 70 s each on 16 vCPUs (AMD EPYC).", "RPBE single point on a slab in our DFT code, with a search for lower electronic states, 2 runs (111 to 119 atoms): 67 to 87 s each on 16 vCPUs (AMD EPYC).", "rev-vdW-DF2 force constants of an adsorbate by finite differences in our DFT code, 2 runs (119 atoms): 467 to 479 s each on 16 vCPUs (AMD EPYC, Intel Xeon)."]}